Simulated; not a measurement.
{"formula": "CaAcZn2", "space_group": "Fm-3m", "property": "optical response and colour of a metal", "method": {"name": "r²SCAN", "program": "dft", "known_error": "In our tests on 21 metals, its reflectance near 633 nm missed the measured one by 4 percentage points in the median, but by 19 to 28 in copper, TiN and AuAl₂, and in an earlier test by 38 in VN."}, "notes": ["The spectrum is that of independent particles, without local fields or spin–orbit coupling. The free electrons' damping isn't calculated, but taken as 0.1 eV. The transitions between bands are smeared by 0.1 eV, and their lifetimes, which would smooth peaks and dips, are left out.", "A reflectance is a flat surface's at normal incidence, and the colour is that of its mirror reflection in daylight. They and ε are means over polarisations. The film is free-standing and has that mean ε, and the sunlight is AM1.5G. The sphere is far smaller than the wavelength, and a value for a range is a mean over photon energy. The dip is the lowest clear local minimum from 390 to 750 nm, and its place is only rough.", "The lowest plasmon is taken as the first energy at which ε₁ rises through zero with an ε₂ under 2, or under 5 if that zero is sharp. The strongest peak of energy loss can lie far higher. Over 8 eV ε₁ often grazes zero, so the plasmon can be many eV wide, and another zero could have counted. Its energy hasn't been tested against measurement."], "values": {"unscreened_plasma_energy_of_free_electrons_eV": 4.69, "lowest_plasmon_eV": 11.34, "interband_onset_eV": null, "reflectance_percent": {"450 nm": 73, "550 nm": 62, "633 nm": 58, "650 nm": 57}, "permittivity_at_633_nm": {"ε1": -3.3, "ε2": 21}, "dip_in_reflectance": {"wavelength_nm": 670, "reflectance_percent": 57}, "interband_ε2": {"0.5 eV": 40, "0.75 eV": 39, "1 eV": 31, "1.25 eV": 21, "1.5 eV": 21, "2 eV": 21, "3 eV": 5.2, "5 eV": 3.2}, "plasmonic_quality_−ε1/ε2_at_633_nm": 0.16, "colour_CIELAB": {"L*": 83, "a*": 0, "b*": -8, "C*": 8}, "sunlight_absorbed_by_an_opaque_piece_percent": 36, "daylight_through_a_10_nm_film_percent": 21, "absorption_of_a_small_sphere_in_water_um2_per_um3": {"400 to 700 nm": 18, "700 to 1350 nm": 6.1}, "mean_interband_ε2_from_800_to_2500_nm": 30}, "structure": {"cell": {"a": 7.595}, "sites": [["Ca", "4a", 0, 0, 0], ["Ac", "4b", 0.5, 0.5, 0.5], ["Zn", "8c", 0.25, 0.25, 0.25]], "relaxed_in": "r²SCAN", "starting_structure": "a calculated one from the Materials Project"}, "ground_state": {"method": "r²SCAN", "program": "dft", "energy_above_hull_meV_per_atom": 0, "magnetic_order": "none"}, "notes_on_the_results": {"notes": ["With the transitions between bands, the lowest plasmon lies at 11.34 eV, where the mean ε₁ rises through zero and ε₂, with the free electrons' part, is 0.27.", "Up to 8 eV, the mean ε₂ of the transitions between bands has local peaks of 6.9 at 4.0 eV and 2.8 at 6.8 eV. It is already over 1 at 0.3 eV, the lowest energy that is looked at, so no onset is given. A clear window, in which it stays under 1 just above the plasmon, is looked for only where the plasmon lies under 5 eV.", "Between 0.5 and 5 eV, a small sphere of it in water absorbs with its most prominent peak at 3.45 eV, where its cross-section for each volume is 94 μm² per μm³ and ε is −3.0 + 3.9i. By 5 eV that cross-section has risen further, to 165. The sphere's plasmon needs ε₁ near −3.5 and a small ε₂."]}, "run_times": {"this_property": ["r²SCAN single point with independent-particle optics (4 atoms, 8×8×8 k-mesh, 48 empty bands, k·p interpolation between the k-points): 2.0 min on 4 vCPUs (Intel Xeon 6975P-C)."]}}